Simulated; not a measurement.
{"formula": "Sr3ZnSn3", "space_group": "C2/m", "property": "Mössbauer parameters", "of": {"nucleus": "119Sn"}, "method": {"name": "r²SCAN", "program": "dft", "known_error": "In our tests its isomer shifts missed 27 measured ones by 0.12 mm/s on average, and its splittings were typically a quarter off, and too large for tin(II)."}, "notes": ["The parameters are for atoms at rest. Velocities are for the γ ray of 23.87 keV. The splitting has the sign of eQVzz, for the excited level's tabulated quadrupole moment Q of −132 mb (Stone, IAEA, INDC(NDS)-0833, 2021). A site's number counts its element's sites in the structure's order.", "The isomer shift is against CaSnO₃ or SnO₂, from the density at the nucleus by a straight line that is fitted to the measured shifts of 27 sites. How well it ranks similar crystals hasn't been tested.", "Spin–orbit coupling is left out, which can move the gradients at and beside Sn. In our tests it moved some heavy elements' by next to nothing, and Bi's in Bi₂Se₃ by over half.", "Where the asymmetry is near 1, the signs and Vzz's axis say little."], "values": {"sites": {"Sn1": {"isomer_shift_mm_per_s": 1.99, "quadrupole_splitting_mm_per_s": -1.22, "Vzz_1e21_V_per_m2": 13.6, "asymmetry": 0.73, "Vzz_axis": "towards a neighbouring Sn"}, "Sn2": {"isomer_shift_mm_per_s": 1.97, "quadrupole_splitting_mm_per_s": 1.78, "Vzz_1e21_V_per_m2": -20.1, "asymmetry": 0.66, "Vzz_axis": "along b"}, "Sn3": {"isomer_shift_mm_per_s": 1.93, "quadrupole_splitting_mm_per_s": -1.64, "Vzz_1e21_V_per_m2": 17.6, "asymmetry": 0.88, "Vzz_axis": "towards a neighbouring Sn"}}, "mean_isomer_shift_mm_per_s": 1.96}, "structure": {"cell": {"a": 11.766, "b": 5.011, "c": 15.863, "beta": 110.84}, "sites": [["Sr", "4i", 0.0374, 0, 0.3851], ["Sr", "4i", 0.0948, 0, 0.9204], ["Sr", "4i", 0.2447, 0, 0.2299], ["Zn", "4i", 0.2589, 0, 0.6011], ["Sn", "4i", 0.3627, 0, 0.4608], ["Sn", "4i", 0.3837, 0, 0.9228], ["Sn", "4i", 0.4569, 0, 0.762]], "relaxed_in": "r²SCAN", "starting_structure": "a calculated one from the Alexandria database"}, "ground_state": {"method": "r²SCAN", "program": "dft", "energy_above_hull_meV_per_atom": 32, "magnetic_order": "none"}, "notes_on_the_results": {"notes": ["By Löwdin's projections, Sn1's valence shell holds 1.44 s and 3.27 p electrons, of which the p orbital along the axis of Vzz holds 0.90 electrons, and the two across it 1.19 each on average; Sn2's valence shell holds 1.33 s and 3.01 p electrons, of which the p orbital along the axis of Vzz holds 1.21 electrons, and the two across it 0.90 each on average; Sn3's valence shell holds 1.37 s and 3.24 p electrons, of which the p orbital along the axis of Vzz holds 0.87 electrons, and the two across it 1.19 each on average. These counts move charge from anions to cations, so they compare only between sites with like neighbours, and to about 0.03 electron. In our tests such counts followed large changes of a gradient, but not always those of about 10%. In a few test crystals an s electron was worth about +3.6 mm/s of shift, and a p electron −0.4."]}, "run_times": {"this_property": ["r²SCAN single point with electric field gradients, 2 runs (14 atoms): 14 s (240 k-points) and 39 s (432 k-points) on 16 vCPUs.", "r²SCAN single point (14 atoms, 240 k-points): 28 s on 16 vCPUs (AMD EPYC).", "Together these used 22 vCPU-minutes."]}}